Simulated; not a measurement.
{"property": "formation energy and charge levels of a defect in a 2D semiconductor or insulator", "host": "monolayer MoS₂ (2H)", "formula": "MoS2", "defect": "Sc on a site of Mo beside an adatom of H", "symbol": "Sc_Mo–H_ad", "series": ["Atoms on a site of Mo, beside an adatom of H, in monolayer MoS₂, with what is put in changing", "Monolayers with Sc on the site of a cation beside H as an adatom, with the host changing"], "method": "Plane-wave PAW DFT in our DFT code, on a free-standing monolayer that repeats only in its plane, with no symmetry and no vibrations. r²SCAN+rVV10 made 104 rough relaxations in a cell of 48 sites at one k-point, from different sites, remade bonds, random moves and net spins, and from the lowest neutral shapes among 120 relaxations in a learned potential. The search had no starts from the learned potential PET-MAD. In 3,051 other cases its starts gave a neutral form over 0.1 eV (4% of a typical gap) below the other first starts' in 1.0%, and such a form of another defect in 2.4%. That test covered only neutral states. r²SCAN+rVV10 relaxed the lowest few at each charge in the main cell of 108 sites at Γ, and HSE06, which has no dispersion here, relaxed the lowest few of those, and each charge's shape at the next. r²SCAN+rVV10 also tried HSE06's lowest. rev-vdW-DF2 relaxed only r²SCAN+rVV10's lowest, or failing that HSE06's. Each of these three functionals has its own lattice, which is held. Forces were brought under 0.025 eV/Å. The charges from −2 to +2 were tried. The screened hybrid is a single point on HSE06's structure. It is r²SCAN with a share of exact exchange that follows the sheet's calculated screening, from 6% at short range to 100% at long range. Spin–orbit coupling is only in the values that name it, which are single points with any moment along the normal. Each listed charge's lowest state in the main cell was tested by our DFT code's search for lower electronic states. A charged cell is corrected to a lone defect by our own form of the dielectric-slab correction (after Komsa and others, Phys. Rev. X 4, 031044), with r²SCAN+rVV10's static polarisabilities and the far atoms' potentials.", "lab_check_and_known_error": "This kind missed its lab check for levels, sites and ionisation energies, and passed it for the type of doping. The levels were measured by tunnelling in Mo and W dichalcogenides on substrates, while these sheets are free, and are themselves uncertain by 0.1 to 0.35 eV. With spin–orbit shifts added, HSE06's one-electron levels missed 21 measured depths by 0.30 eV on average (14% of the gap, against a mark of 10%), mostly by being shallower, and ordered 87% of clearly different pairs rightly. Its charge transition levels missed 12 by 0.29 eV (15%), the screened hybrid's by 0.27 (14%), and both ordered only 55% rightly. HSE06 had the measured type of doping in 24 of 26 cases, and the site, shape or spin in 10 of 14, some of them measured on thicker crystals, and two hosts' ionisation energies missed by 3% on average. Before doubtful measurements were set aside those were 25 of 29, 10 of 15 and, for three hosts, 6%. No formation energy was checked against a measurement. In r²SCAN+rVV10, and mostly in Mo and W dichalcogenides, a cell about twice as large moved formation energies and levels by 0.02 eV on average (under 1% of the mean energy or gap), though a shallow carrier's can move by 0.2. In that functional VASP repeated 49 formation energies to 0.02 eV on average (0.7% of their mean size), and 99 levels to under 0.01 eV (0.3% of the gap). In 59 cases from across this kind, a search with three times the starts found an HSE06 state that was over 0.1 eV lower (4% of a typical gap) at 10 of 195 charges, by up to 0.85 eV, though at none in a Mo or W dichalcogenide.", "definitions": "A defect counts as named while its guests stay near their sites and no other atom leaves its own by most of a bond. Other defects of the same atoms, such as swaps, weren't searched in full. Charge transition levels are thermodynamic, between the lowest shapes and spins found at each charge, and include the weakly screened energy of charging a sheet in vacuum. Of the band gaps, only the screened hybrid's and G₀W₀'s have that energy too, so a level just beyond another method's edge (a negative depth) can be inside a free sheet's gap. The screened hybrid's depths can be a few tenths of an eV too large, as its gap is mostly wider than G₀W₀'s and lacks spin–orbit coupling. A substrate or a dielectric would narrow the gap, and make donors and acceptors shallower. A carrier spreads over the cell if its mean weight on the outer half of the atoms is over 60% of that on all. A charge that is only such a carrier isn't counted, and a method that doesn't hold a charge has no value for its levels. A defect that is positive at mid-gap acts as a donor, and one that is negative as an acceptor, while a neutral one may still be a deep trap. There two charges are given where a level lies within 0.1 eV, and a neutral defect's spread carrier counts as given up. The screening length is 2π times the in-plane polarisability. One-electron levels are Kohn–Sham eigenvalues above that method's valence band, aligned by the far atoms with no charge correction. They're among the ten bands on either side of the last filled one, less those that spread over the cell. Without spin or spin–orbit coupling each holds two electrons. HSE06's solid reservoirs have r²SCAN+rVV10's cells, which are scaled to its own minimum unless they hold layers, chains or molecules. In a limit that is rich in one of the host's elements, the monolayer sets the other's, and no further compound is considered. A method in which the monolayer is unstable against its elements has no such limits. Heights count from the bent sheet, and nearest atoms are in Å from the defect's middle, with z along the normal. Moments are Hirshfeld's. A small v is a vacancy.", "notes": ["In HSE06 and r²SCAN+rVV10 neutral Sc_Mo–H_ad is metastable, since the same atoms are lower as another defect, which is described at the end. No barrier between them was calculated, and no other neutral value is of that form.", "Sc_Mo–H_ad(+1) has another spin within 0.05 eV in HSE06, so its spin is undecided.", "Sc_Mo–H_ad(+1) has opposed moments in HSE06, which favours them, so it may be a broken-symmetry stand-in for the true spin state. Its largest moment is 0.4 μB there, and 0.3 in r²SCAN+rVV10.", "Sc_Mo–H_ad(0) has another spin within 0.05 eV in HSE06, so its spin is undecided.", "Sc_Mo–H_ad(0) has opposed moments in HSE06, which favours them, so it may be a broken-symmetry stand-in for the true spin state. Its largest moment is 0.4 μB there, and 0.3 in r²SCAN+rVV10.", "In HSE06 the level to the charge +2 lies well inside the valence band, and isn't listed."], "host_values": {"lattice_constants_Å": {"HSE06": [3.15], "r²SCAN+rVV10": [3.172], "rev-vdW-DF2": [3.17]}, "bonds_in_HSE06_Å": {"Mo–S": [2.39]}, "band_gap_eV": {"HSE06": 2.22, "screened hybrid": 2.75, "r²SCAN+rVV10": 1.77, "rev-vdW-DF2": 1.73, "r²SCAN+rVV10 with spin–orbit coupling": 1.73, "G₀W₀ from r²SCAN, on HSE06's structure": 2.49}, "valence_band_from_the_vacuum_eV": {"HSE06": -6.38, "screened hybrid": -6.66, "r²SCAN+rVV10": -6.16, "rev-vdW-DF2": -6.16, "r²SCAN+rVV10 with spin–orbit coupling": -6.12}, "static_screening_length_in_r²SCAN+rVV10_Å": 42.2, "formation_energy_eV_per_formula_unit": {"HSE06": -2.92, "r²SCAN+rVV10": -2.78, "rev-vdW-DF2": -2.68}}, "formation_energy_when_neutral_eV": {"caution": "Some of these results are doubtful; see the notes after them.", "from hcp Sc, H₂ gas and bcc Mo": {"HSE06": 0.74, "r²SCAN+rVV10": 0.39, "rev-vdW-DF2": 0.62}, "on the two limits": "They are lower bounds, since a guest's own compounds with the host's elements may form first, which can raise them by several eV.", "Mo-rich, with Sc from hcp Sc and H from H₂ gas": {"HSE06": 0.74, "r²SCAN+rVV10": 0.39, "rev-vdW-DF2": 0.62}, "S-rich, with Sc from hcp Sc and H from H₂ gas": {"HSE06": -2.18, "r²SCAN+rVV10": -2.39, "rev-vdW-DF2": -2.06}, "notes_on_the_results": {"caution": ["At the charge 0 the same atoms were 0.1 eV lower as another defect, in HSE06, which isn't counted."]}}, "energy_to_part_it_into_its_two_neutral_defects_eV": {"HSE06": 1.57, "r²SCAN+rVV10": 1.51, "rev-vdW-DF2": 1.54}, "charge_with_the_Fermi_level_at_mid_gap": {"HSE06": "0 or -1", "screened hybrid": "0 or -1", "r²SCAN+rVV10": "0 or -1", "rev-vdW-DF2": "0 or -1"}, "charges_stable_within_the_gap": {"HSE06": [1, 0, -1, -2], "screened hybrid": [1, 0, -1, -2]}, "charge_transition_levels": [{"transition": "(+1/0)", "caution": "Some of these results are doubtful; see the notes after them.", "from_the_vacuum_eV": {"HSE06": -6.22, "screened hybrid": -6.23, "r²SCAN+rVV10": -6.25, "rev-vdW-DF2": -6.3, "r²SCAN+rVV10 with spin–orbit coupling": -6.24}, "above_the_valence_band_eV": {"HSE06": 0.15, "screened hybrid": 0.43, "r²SCAN+rVV10": -0.09, "rev-vdW-DF2": -0.14, "r²SCAN+rVV10 with spin–orbit coupling": -0.11}, "below_the_conduction_band_eV": {"HSE06": 2.07, "screened hybrid": 2.32, "r²SCAN+rVV10": 1.86, "rev-vdW-DF2": 1.87, "r²SCAN+rVV10 with spin–orbit coupling": 1.84}, "notes_on_the_results": {"caution": ["At the charge 0 the same atoms were 0.1 eV lower as another defect, in HSE06, which isn't counted."]}}, {"transition": "(0/-1)", "caution": "Some of these results are doubtful; see the notes after them.", "from_the_vacuum_eV": {"HSE06": -5.31, "screened hybrid": -5.32, "r²SCAN+rVV10": -5.29, "rev-vdW-DF2": -5.31, "r²SCAN+rVV10 with spin–orbit coupling": -5.28}, "above_the_valence_band_eV": {"HSE06": 1.07, "screened hybrid": 1.34, "r²SCAN+rVV10": 0.88, "rev-vdW-DF2": 0.85, "r²SCAN+rVV10 with spin–orbit coupling": 0.84}, "below_the_conduction_band_eV": {"HSE06": 1.16, "screened hybrid": 1.41, "r²SCAN+rVV10": 0.89, "rev-vdW-DF2": 0.88, "r²SCAN+rVV10 with spin–orbit coupling": 0.89}, "notes_on_the_results": {"caution": ["At the charge 0 the same atoms were 0.1 eV lower as another defect, in HSE06, which isn't counted."]}}, {"transition": "(-1/-2)", "from_the_vacuum_eV": {"HSE06": -4.31, "screened hybrid": -4.3, "r²SCAN+rVV10": -4.28, "rev-vdW-DF2": -4.34, "r²SCAN+rVV10 with spin–orbit coupling": -4.28}, "above_the_valence_band_eV": {"HSE06": 2.07, "screened hybrid": 2.36, "r²SCAN+rVV10": 1.88, "rev-vdW-DF2": 1.82, "r²SCAN+rVV10 with spin–orbit coupling": 1.85}, "below_the_conduction_band_eV": {"HSE06": 0.15, "screened hybrid": 0.4, "r²SCAN+rVV10": -0.11, "rev-vdW-DF2": -0.09, "r²SCAN+rVV10 with spin–orbit coupling": -0.12}}], "agreement_of_the_methods": "HSE06, r²SCAN+rVV10 and rev-vdW-DF2 agree on the sign of the formation energy from the elements, and span 0.35 eV, or 47% of the largest. HSE06, screened hybrid, r²SCAN+rVV10 and rev-vdW-DF2 agree on its charge at mid-gap, though a level lies close to there. From the vacuum, the 4 functionals' (+1/0) levels span 0.08 eV, or 4% of HSE06's gap. From the vacuum, the 4 functionals' (0/-1) levels span 0.03 eV, or 1% of HSE06's gap. From the vacuum, the 4 functionals' (-1/-2) levels span 0.06 eV, or 3% of HSE06's gap.", "states": [{"charge": 1, "method": "HSE06", "net_spin_μB": 1, "structure": "One Sc lies 0.08 Å sideways from a site of Mo, with 6 S at 2.48 (×5) and 2.54 Å and 6 Mo at 3.18 (×2), 3.24 (×2) and 3.36 (×2) Å. One H lies 1.25 Å beyond the sheet's outer plane of atoms, leaning from its nearest atom, with 1 S at 1.35 Å. The Sc and the H are 3.71 Å apart.", "largest_moments_μB": ["Mo 0.36", "Mo 0.36", "Mo -0.32", "Mo -0.32", "Mo 0.30", "Mo 0.30", "S 0.07"], "Bader_charges_e": ["Sc +1.73", "H +0.09"], "one_electron_levels_in_the_gap_eV": {"HSE06": ["0.88: up, empty, 57% on Mo, 34% on S, 9% on Sc", "1.97: up, empty, 75% on Mo, 24% on S", "0.72: down, empty, 62% on Mo, 31% on S, 7% on Sc", "0.97: down, empty, 54% on Mo, 36% on S, 8% on Sc"], "r²SCAN+rVV10 with spin–orbit coupling": ["0.28: empty", "0.37: empty", "0.53: empty", "1.52: empty"]}, "charge_correction_eV": 0.79, "nearest_atoms": ["Sc 1.03 0.60 -0.03", "H -1.03 -0.60 2.81", "S -0.71 -0.41 1.51", "S -0.72 -0.42 -1.46", "S 0.96 2.53 -1.57", "S 2.67 -0.43 -1.57", "S 0.96 2.52 1.55", "S 2.67 -0.43 1.55", "S -2.25 -3.15 1.58", "S -3.85 -0.37 1.58", "Mo 4.21 0.52 -0.01", "Mo 2.55 3.38 -0.01", "Mo -0.62 3.38 0.00", "Mo 2.62 -2.23 0.00", "Mo -2.33 0.54 0.02", "Mo -0.69 -2.29 0.02", "S -2.20 2.40 1.54", "S 0.98 -3.10 1.54"], "next_states_found": [{"higher_by_eV": {"HSE06": 0.04}, "net_spin_μB": 3, "structure": "One Sc lies 0.09 Å sideways from a site of Mo, with 6 S at 2.49 (×4), 2.50 and 2.53 Å and 6 Mo at 3.17 (×2), 3.25 (×2) and 3.36 (×2) Å. One H lies 1.25 Å beyond the sheet's outer plane of atoms, leaning from its nearest atom, with 1 S at 1.35 Å. The Sc and the H are 3.70 Å apart."}, {"higher_by_eV": {"HSE06": 0.22}, "net_spin_μB": 1, "structure": "One Sc lies 0.09 Å along the normal from a site of Mo, with 1 H at 2.21 Å, 6 S at 2.44, 2.48 (×2), 2.52 (×2) and 2.82 Å and 6 Mo at 3.22 (×2), 3.24 (×2) and 3.27 (×2) Å. One H lies 1.97 Å along the normal and 0.77 Å sideways from a site of Mo, with 1 S at 1.37 Å and 1 Sc at 2.21 Å. The Sc and the H are 2.21 Å apart. Its moments are opposed (a broken-symmetry state), so this isn't a true gap between multiplets."}]}, {"charge": 0, "method": "HSE06", "net_spin_μB": 0, "structure": "One Sc lies 0.07 Å sideways from a site of Mo, with 6 S at 2.46 (×2), 2.49 (×2), 2.51 and 2.53 Å and 6 Mo at 3.17, 3.20 (×2), 3.26, 3.31 and 3.35 Å. One H lies 1.23 Å beyond the sheet's outer plane of atoms, leaning from its nearest atom, with 1 S at 1.35 Å. The Sc and the H are 3.72 Å apart.", "largest_moments_μB": ["Mo 0.38", "Mo -0.33", "Mo -0.30", "Mo 0.23", "Mo 0.09", "Mo -0.08", "S -0.06"], "Bader_charges_e": ["Sc +1.72", "H +0.07"], "one_electron_levels_in_the_gap_eV": {"HSE06": ["0.25: up, filled, 62% on Mo, 32% on S, 6% on Sc", "0.98: up, empty, 55% on Mo, 36% on S, 8% on Sc", "0.08: down, filled, 65% on Mo, 31% on S", "0.23: down, filled, 64% on Mo, 30% on S, 6% on Sc", "1.06: down, empty, 55% on Mo, 35% on S, 9% on Sc"], "r²SCAN+rVV10 with spin–orbit coupling": ["0.06 (×2): filled", "0.16: filled", "0.21: filled", "0.50: empty", "0.56: empty"]}, "nearest_atoms": ["Sc 1.06 0.59 -0.03", "H -1.06 -0.59 2.79", "S -0.68 -0.39 1.51", "S -0.70 -0.39 -1.48", "S 2.70 -0.40 -1.58", "S 2.69 -0.40 1.56", "S 0.99 2.55 -1.57", "S 0.98 2.54 1.54", "S -3.81 -0.35 1.57", "S -2.20 -3.12 1.57", "Mo 4.23 0.52 -0.01", "Mo 2.60 -2.21 0.00", "Mo 2.57 3.41 -0.01", "Mo -0.60 3.40 -0.01", "Mo -2.29 0.56 0.01", "Mo -0.62 -2.25 0.02", "S -2.17 2.41 1.53", "S 1.01 -3.09 1.55"], "next_states_found": [{"higher_by_eV": {"HSE06": 0.04}, "net_spin_μB": 2, "structure": "One Sc lies 0.07 Å sideways from a site of Mo, with 6 S at 2.48 (×3) and 2.50 (×3) Å and 6 Mo at 3.17, 3.20 (×2), 3.27, 3.30 and 3.35 Å. One H lies 1.23 Å beyond the sheet's outer plane of atoms, leaning from its nearest atom, with 1 S at 1.35 Å. The Sc and the H are 3.70 Å apart."}, {"higher_by_eV": {"HSE06": 0.23}, "net_spin_μB": 0, "structure": "One Sc lies 0.07 Å along the normal and 0.07 Å sideways from a site of Mo, with 1 H at 2.20 Å, 6 S at 2.40, 2.50 (×2), 2.54 (×2) and 2.71 Å and 6 Mo at 3.16 (×2), 3.22 (×2) and 3.29 (×2) Å. One H lies 2.03 Å along the normal and 0.74 Å sideways from a site of Mo, with 1 S at 1.37 Å and 1 Sc at 2.20 Å. The Sc and the H are 2.21 Å apart."}]}, {"charge": -1, "method": "HSE06", "net_spin_μB": 1, "structure": "One Sc lies on a site of Mo, with 6 S at 2.46, 2.48 (×2) and 2.50 (×3) Å and 6 Mo at 3.20 (×2), 3.22 (×2) and 3.28 (×2) Å. One H lies 1.21 Å beyond the sheet's outer plane of atoms, leaning from its nearest atom, with 1 S at 1.35 Å. The Sc and the H are 3.76 Å apart.", "largest_moments_μB": ["Mo 0.32", "Mo 0.32", "Sc 0.08", "Mo 0.08", "Mo 0.08"], "Bader_charges_e": ["Sc +1.70", "H +0.05"], "one_electron_levels_in_the_gap_eV": {"HSE06": ["0.22: up, filled, 64% on Mo, 31% on S", "0.30: up, filled, 64% on Mo, 31% on S, 5% on Sc", "0.49: up, filled, 52% on Mo, 39% on S, 8% on Sc", "0.39 (×2): down, filled, 61% on Mo, 32% on S, 6% on Sc", "1.25: down, empty, 55% on Mo, 36% on S, 9% on Sc"], "r²SCAN+rVV10 with spin–orbit coupling": ["0.16: filled", "0.28: filled", "0.32: filled", "0.39: filled", "0.47: filled", "0.77: empty"]}, "charge_correction_eV": 0.73, "nearest_atoms": ["Sc 1.09 0.63 -0.03", "H -1.09 -0.63 2.76", "S -0.60 -0.35 1.54", "S -0.61 -0.35 -1.52", "S 1.06 2.57 -1.58", "S 2.75 -0.37 -1.58", "S 1.06 2.56 1.56", "S 2.75 -0.36 1.56", "S -2.13 -3.07 1.57", "S -3.73 -0.31 1.57", "Mo 4.29 0.55 -0.01", "Mo 2.62 3.44 -0.01", "Mo -0.56 -2.20 0.02", "Mo -2.19 0.62 0.02", "Mo -0.55 3.40 0.00", "Mo 2.67 -2.18 0.00", "S 1.07 -3.05 1.55", "S -2.11 2.45 1.55"], "next_states_found": [{"higher_by_eV": {"HSE06": 0.07}, "net_spin_μB": 1, "structure": "One Sc lies 0.06 Å along the normal from a site of Mo, with 1 H at 2.13 Å, 6 S at 2.43, 2.49 (×2), 2.52 (×2) and 2.70 Å and 6 Mo at 3.19 (×2), 3.21 (×2) and 3.25 (×2) Å. One H lies 1.96 Å along the normal and 0.68 Å sideways from a site of Mo, with 1 S at 1.39 Å and 1 Sc at 2.13 Å. The Sc and the H are 2.14 Å apart."}]}, {"charge": -2, "method": "HSE06", "net_spin_μB": 0, "structure": "One Sc lies 0.08 Å sideways from a site of Mo, with 6 S at 2.48 (×4) and 2.50 (×2) Å and 6 Mo at 3.15 (×2), 3.21 (×2) and 3.31 (×2) Å. One H lies 1.18 Å beyond the sheet's outer plane of atoms, leaning from its nearest atom, with 1 S at 1.35 Å. The Sc and the H are 3.75 Å apart.", "Bader_charges_e": ["Sc +1.69", "H +0.03"], "one_electron_levels_in_the_gap_eV": {"HSE06": ["0.46: filled, 61% on Mo, 32% on S, 6% on Sc", "0.53: filled, 59% on Mo, 35% on S, 6% on Sc", "0.76: filled, 52% on Mo, 39% on S, 9% on Sc"], "r²SCAN+rVV10 with spin–orbit coupling": ["0.42 (×2): filled", "0.51 (×2): filled", "0.75 (×2): filled"]}, "charge_correction_eV": 3.0, "nearest_atoms": ["Sc 1.10 0.64 -0.01", "H -1.10 -0.64 2.74", "S -0.61 -0.35 1.52", "S -0.62 -0.35 -1.53", "S 1.03 2.54 -1.59", "S 2.71 -0.37 -1.59", "S 1.04 2.54 1.58", "S 2.72 -0.37 1.58", "S -2.16 -3.08 1.56", "S -3.74 -0.33 1.56", "Mo 4.25 0.58 0.00", "Mo 2.63 3.39 0.00", "Mo -0.59 -2.21 0.01", "Mo -2.21 0.60 0.01", "Mo -0.56 3.39 0.01", "Mo 2.65 -2.18 0.01", "S 1.05 -3.05 1.54", "S -2.12 2.44 1.54"], "next_states_found": [{"higher_by_eV": {"HSE06": 0.03}, "net_spin_μB": 0, "structure": "One Sc lies 0.06 Å along the normal from a site of Mo, with 1 H at 2.07 Å, 6 S at 2.47 (×3), 2.51 (×2) and 2.70 Å and 6 Mo at 3.19 (×2), 3.21 (×2) and 3.23 (×2) Å. One H lies 1.90 Å along the normal and 0.64 Å sideways from a site of Mo, with 1 S at 1.41 Å and 1 Sc at 2.07 Å. The Sc and the H are 2.08 Å apart."}]}], "lowest_neutral_shapes_of_the_search": [{"method": "r²SCAN+rVV10, roughly, in the small cell", "above_the_lowest_eV": 0.0, "net_spin_μB": 0, "structure": "One Sc lies 0.07 Å sideways from a site of Mo, with 6 S at 2.48 (×3), 2.50 (×2) and 2.53 Å and 6 Mo at 3.17 (×2), 3.22, 3.25 and 3.33 (×2) Å. One H lies 1.24 Å beyond the sheet's outer plane of atoms, leaning from its nearest atom, with 1 S at 1.35 Å. The Sc and the H are 3.72 Å apart."}, {"method": "r²SCAN+rVV10, roughly, in the small cell", "above_the_lowest_eV": 0.13, "net_spin_μB": 0, "structure": "One Sc lies 0.08 Å along the normal and 0.06 Å sideways from a site of Mo, with 1 H at 2.20 Å, 6 S at 2.41, 2.50 (×2), 2.53, 2.55 and 2.74 Å and 6 Mo at 3.19 (×2), 3.23 (×2) and 3.29 (×2) Å. One H lies 2.01 Å along the normal and 0.74 Å sideways from a site of Mo, with 1 S at 1.37 Å and 1 Sc at 2.20 Å. The Sc and the H are 2.20 Å apart."}], "the_same_neutral_atoms_as_another_defect": {"lower_by_eV": {"HSE06": 0.09, "r²SCAN+rVV10": 0.13}, "method": "HSE06", "net_spin_μB": 0, "structure": "One Sc lies on a site of Mo, with 1 H at 1.95 Å, 6 S at 2.52 Å and 6 Mo at 3.23 Å. One H lies in the sheet's middle plane, in a hollow, with 2 Mo at 1.81 Å and 1 Sc at 1.95 Å. The Sc and the H are 1.96 Å apart."}, "run_times": ["r²SCAN+rVV10 single point in our DFT code (48 atoms): 16 s on 4 vCPUs (AMD EPYC).", "r²SCAN+rVV10 rough relaxations of the search, up to eight in turn, in our DFT code, 16 runs (49 atoms): 60 to 830 s each on 4 vCPUs (AMD EPYC 9755).", "relaxations with a learned potential, and not DFT (49 atoms): 3 s on one shared H100.", "r²SCAN+rVV10 single point in our DFT code, 7 runs (108 to 109 atoms): 28 to 172 s each on 16 vCPUs (AMD EPYC, AMD EPYC 9755).", "r²SCAN+rVV10 relaxation in our DFT code, 14 runs (109 atoms): 90 to 300 s each on 16 vCPUs (AMD EPYC 9755, Intel Xeon 6975P-C, Intel Xeon Platinum 8488C).", "HSE06 single point in our DFT code (108 atoms): 13 s on one H200.", "HSE06 relaxation in our DFT code, 15 runs (109 atoms): 12 to 33 s each on one H100.", "r²SCAN+rVV10 search for a lower electronic state in our DFT code, 8 runs (109 atoms): 373 to 1,353 s each on 16 vCPUs (AMD EPYC 9755, Intel Xeon 6975P-C).", "HSE06 search for a lower electronic state in our DFT code, 9 runs (109 atoms): 39 to 175 s each on one H100.", "screened hybrid single point in our DFT code (108 atoms): 24 s on one H200.", "screened hybrid single point with a search for a lower electronic state in our DFT code, 5 runs (109 atoms): 41 to 116 s each on one H100.", "rev-vdW-DF2 single point in our DFT code (108 atoms): 30 s on 16 vCPUs (AMD EPYC).", "rev-vdW-DF2 relaxation with a search for a lower electronic state in our DFT code, 5 runs (109 atoms): 112 to 534 s each on 16 vCPUs (AMD EPYC 9755).", "r²SCAN+rVV10 spin–orbit single point in our DFT code (108 atoms): 11 s on one H200.", "r²SCAN+rVV10 spin–orbit single point with a search for a lower electronic state in our DFT code, 5 runs (109 atoms): 19 to 52 s each on one H100."]}